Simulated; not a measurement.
{"conductor": "CoSi2 (fluorite)", "space_group": "Fm-3m (225)", "shape": "a free-standing (100) film with both faces ending in Si", "atoms_in_the_bare_cut's_repeat": "Co2Si6", "cover_on_the_upper_face": "O", "nominal_thickness_nm_at_r²SCAN's_lattice": 0.71, "series": ["The (100) films of CoSi2 (fluorite) with both faces ending in Si, with O on the upper face", "Covers on the 0.71 nm (100) film of CoSi2 (fluorite) with both faces ending in Si"], "about": "The ballistic conductance counts the channels that are open along the current, with the atoms at rest. It's the most that this perfect periodic structure could pass, with ideal contacts, and isn't a resistivity: a real line conducts far less once it's longer than a mean free path, and roughness can scatter its surface's states most.", "method": "Plane-wave PAW DFT in VASP, in r²SCAN, PBEsol and RPBE, at 450 eV, with the datasets O, Si and Co, about 13 Å of vacuum and no dipole correction. The structure is r²SCAN's, and in PBEsol and RPBE it's scaled evenly to that method's own bulk volume, without being relaxed again. The self-consistent run, which gives the work function, has a Gaussian smearing of 0.06 eV, and k-points that span 60 Å or more. In its fixed potential we took the bands and their slopes at 1881 k-points in r²SCAN, on a mesh that is 4 times as fine near the Fermi level. Our own script then continued each level linearly across its cell of that mesh, found the chemical potential at 300 K, and averaged the number of open channels over the electrons' energies. The bulk's values are calculated likewise, along the same direction. The nominal thickness is that of a layer that holds the conductor's atoms at the bulk's mean volume for an atom. The adsorption energy is over the bare film and half of a molecule of O2, at 0 K and with no zero-point energy, so a negative one binds. 1 fΩ m² is 10⁻¹⁵ Ω m², and one quantum is 77.5 µS.", "structure_found_by": "It's a flat cut through the crystal. It keeps r²SCAN's bulk lattice along its plane, in the shortest repeat. PBEsol relaxed all its atoms, both as cut and from a shaken start with no symmetry. The shaken one ended no lower, to within 5 meV, so r²SCAN then relaxed the other. Longer repeats and other packings weren't searched, so it needn't be the lowest form, and a real film might reconstruct or break up. One O atom in each repeat was then set on the upper face at 6 places in turn, and the whole film was shaken and relaxed in PBEsol. Those ended up to 0.00 eV apart, and r²SCAN relaxed the lowest, in any symmetry that it nearly had and that cost it no energy. Other coverages, other orders and starts beneath the face weren't tried. The cover has one atom in each repeat of the bare film, or 7.1 per nm². It's perfectly ordered, so it changes the bands but scatters nothing. Its atoms lie 3.8 Å apart, in rows that are 3.8 Å apart and run at 0° to [011] and 45° to [001]. r²SCAN's relaxation has 0.1 eV of smearing, and k-points that span 40 Å or more. With those it also tried a start with parallel moments and one with mixed signs. No moment of 0.1 μB stayed that lowers the cell by 3 meV, so the final runs start with no spin.", "tests": "Our sums gave free electrons' exact conductance within 1% in one, two and three dimensions, but they can miscount at a node or a small gap, usually upwards, unless the mesh there is very fine. Several metals' bulk conductances are within about 1% of those that a second code, our DFT code, gave by another method, and CoSi's and CuAl2's within 3%. A finer mesh moved most tested bulks' by at most about 1%. In seven films, of Cu, Ru, Mo, NiAl, MoP, CoSi and NbAs, a cutoff of 600 eV, 5 Å more vacuum, denser k-points or a finer mesh for the bands moved r²SCAN's conductance by at most 1.1%, its excess energy by 0.4% and its work function by 0.03 eV (0.7%). ", "lab_check": "The conductance hasn't been checked against measurements. The work functions missed our check, on 24 clean faces of ten elements, in films of 1.5 nm or more, against Derry, Kern and Worth's recommended values (as arXiv:1902.07811 quotes them). On average r²SCAN's were 0.28 eV (5.9%) off, PBEsol's 0.20 eV (4.2%) and RPBE's 0.41 eV (8.7%), mostly too low, where our mark was 5%. Their changes between faces were 38 to 43% off, against a mark of 35%, though about 89% had the right sign.", "results": {"r²SCAN": {"ballistic_conductance_along": {"[011]": {"in_quanta_of_2e2_over_h_per_nm_of_width": 6.08, "per_area_of_the_cross_section_per_fOhm_m2": 0.665, "the_bulk's_per_fOhm_m2": 0.799, "over_the_bulk's": 0.833, "over_the_bare_film's": 0.848, "quanta_with_the_chemical_potential_shifted_by_eV": {"-0.2": 6.2, "-0.1": 6.31, "+0.1": 5.76, "+0.2": 5.59}, "conductivity_over_the_bulk's_if_all_states_had_one_lifetime": 0.523}, "[001]": {"in_quanta_of_2e2_over_h_per_nm_of_width": 5.85, "per_area_of_the_cross_section_per_fOhm_m2": 0.64, "the_bulk's_per_fOhm_m2": 0.793, "over_the_bulk's": 0.807, "over_the_bare_film's": 0.724, "quanta_with_the_chemical_potential_shifted_by_eV": {"-0.2": 6.26, "-0.1": 6.1, "+0.1": 5.69, "+0.2": 5.72}, "conductivity_over_the_bulk's_if_all_states_had_one_lifetime": 0.499}}, "density_of_states_at_the_chemical_potential_per_eV_and_atom_of_the_conductor": 0.414, "the_bulk's_density_of_states": 0.32, "mean_of_the_two_faces'_work_functions_eV": 5.09, "adsorption_energy_eV_per_atom": -3.29}, "PBEsol": {"lengths_scaled_by": 0.9999, "ballistic_conductance_along": {"[011]": {"in_quanta_of_2e2_over_h_per_nm_of_width": 6.1, "per_area_of_the_cross_section_per_fOhm_m2": 0.667, "the_bulk's_per_fOhm_m2": 0.804, "over_the_bulk's": 0.83, "over_the_bare_film's": 0.902, "quanta_with_the_chemical_potential_shifted_by_eV": {"-0.2": 6.03, "-0.1": 6.44, "+0.1": 5.69, "+0.2": 5.98}, "conductivity_over_the_bulk's_if_all_states_had_one_lifetime": 0.501}, "[001]": {"in_quanta_of_2e2_over_h_per_nm_of_width": 5.97, "per_area_of_the_cross_section_per_fOhm_m2": 0.653, "the_bulk's_per_fOhm_m2": 0.806, "over_the_bulk's": 0.81, "over_the_bare_film's": 0.799, "quanta_with_the_chemical_potential_shifted_by_eV": {"-0.2": 6.2, "-0.1": 6.25, "+0.1": 5.76, "+0.2": 5.73}, "conductivity_over_the_bulk's_if_all_states_had_one_lifetime": 0.48}}, "density_of_states_at_the_chemical_potential_per_eV_and_atom_of_the_conductor": 0.457, "the_bulk's_density_of_states": 0.337, "mean_of_the_two_faces'_work_functions_eV": 5.07, "adsorption_energy_eV_per_atom": -3.24}, "RPBE": {"lengths_scaled_by": 1.0134, "ballistic_conductance_along": {"[011]": {"in_quanta_of_2e2_over_h_per_nm_of_width": 5.97, "per_area_of_the_cross_section_per_fOhm_m2": 0.645, "the_bulk's_per_fOhm_m2": 0.783, "over_the_bulk's": 0.823, "over_the_bare_film's": 0.968, "quanta_with_the_chemical_potential_shifted_by_eV": {"-0.2": 5.89, "-0.1": 6.61, "+0.1": 5.78, "+0.2": 6.04}, "conductivity_over_the_bulk's_if_all_states_had_one_lifetime": 0.509}, "[001]": {"in_quanta_of_2e2_over_h_per_nm_of_width": 5.94, "per_area_of_the_cross_section_per_fOhm_m2": 0.641, "the_bulk's_per_fOhm_m2": 0.787, "over_the_bulk's": 0.814, "over_the_bare_film's": 0.864, "quanta_with_the_chemical_potential_shifted_by_eV": {"-0.2": 6.19, "-0.1": 6.62, "+0.1": 5.68, "+0.2": 5.7}, "conductivity_over_the_bulk's_if_all_states_had_one_lifetime": 0.488}}, "density_of_states_at_the_chemical_potential_per_eV_and_atom_of_the_conductor": 0.457, "the_bulk's_density_of_states": 0.354, "mean_of_the_two_faces'_work_functions_eV": 4.98, "adsorption_energy_eV_per_atom": -2.84}}, "agreement_on_the_conductance_per_area": {"[011]": {"range_across_methods_as_percent_of_their_mean": 3, "it_is": "below the bulk's in every method"}, "[001]": {"range_across_methods_as_percent_of_their_mean": 2, "it_is": "below the bulk's in every method"}}, "inside_the_film": {"about": "In r²SCAN. The shares of the conductance along [011] weigh each state by its projections on the atoms' spheres, which favour d orbitals.", "layers": 5, "spacings_of_the_top_layers_in_the_bulk_and_here_A": [[1.328, 1.256], [1.328, 1.393], [1.328, 1.297]], "the_cover": {"atoms_per_nm2": 7.1, "height_over_the_conductor's_highest_atom_A": 1.14, "bonds_within_1.25_times_its_shortest_A": {"Si": [1.73, 1.73]}, "percent_of_the_conductance": 5.1}, "percent_of_the_conductance_by_layer_from_the_top": [["Si2", 11.6], ["Co", 28.8], ["Si2", 5.6], ["Co", 31.2], ["Si2", 17.7]]}, "structure_in_r²SCAN": {"repeat_A": [[3.757, 0.0, 0.0], [0.0, 3.757, 0.0]], "currents'_directions": {"[011]": [1.0, 0.0, 0.0], "[001]": [0.707, 0.707, 0.0]}, "atoms_A": [["Si", 3.799, 1.929, 7.431], ["Si", 1.938, 0.033, 7.431], ["Co", 1.92, 1.911, 8.767], ["Si", 1.931, 0.041, 10.064], ["Si", 3.807, 1.922, 10.064], ["Co", 3.813, 0.047, 11.457], ["Si", 3.891, 1.915, 12.714], ["Si", 1.924, 0.125, 12.714], ["O", 1.222, 1.213, 13.855]]}, "run_times": ["r²SCAN relaxation of a bulk crystal, in VASP, 4 runs (2 to 3 atoms): 14 to 49 s each on 16 vCPUs (AMD EPYC, Intel Xeon).", "r²SCAN bands of a bulk crystal, in VASP (3 atoms): 301 s on 32 vCPUs (AMD EPYC).", "PBEsol relaxation of a bulk crystal, in VASP, 4 runs (2 to 3 atoms): 5 to 26 s each on 16 vCPUs (AMD EPYC, Intel Xeon).", "PBEsol bands of a bulk crystal, in VASP (3 atoms): 138 s on 32 vCPUs (AMD EPYC).", "RPBE relaxation of a bulk crystal, in VASP, 4 runs (2 to 3 atoms): 9 to 20 s each on 16 vCPUs (AMD EPYC, Intel Xeon).", "RPBE bands of a bulk crystal, in VASP (3 atoms): 169 s on 32 vCPUs (AMD EPYC).", "PBEsol relaxation of a film, in VASP, 9 runs (8 to 9 atoms): 34 to 789 s each on 16 vCPUs (AMD EPYC, Intel Xeon).", "r²SCAN relaxation of a film, in VASP, 2 runs (8 to 9 atoms): 203 to 415 s each on 16 vCPUs (AMD EPYC).", "r²SCAN single point of a film, in VASP, 5 runs (8 to 9 atoms): 85 to 484 s each on 16 vCPUs (AMD EPYC, Intel Xeon).", "r²SCAN bands of a film, in VASP, 2 runs (8 to 9 atoms): 1,380 to 3,660 s each on 16 vCPUs (AMD EPYC, Intel Xeon).", "r²SCAN single point of a bulk crystal, in VASP, 2 runs (2 to 3 atoms): 27 to 85 s each on 16 vCPUs (AMD EPYC).", "PBEsol bands of a film, in VASP, 2 runs (8 to 9 atoms): 991 to 1,142 s each on 16 vCPUs (AMD EPYC, Intel Xeon).", "PBEsol single point of a bulk crystal, in VASP, 2 runs (2 to 3 atoms): 9 to 26 s each on 16 vCPUs (AMD EPYC, Intel Xeon).", "RPBE bands of a film, in VASP, 2 runs (8 to 9 atoms): 684 to 1,397 s each on 16 vCPUs (AMD EPYC).", "RPBE single point of a bulk crystal, in VASP, 2 runs (2 to 3 atoms): 9 to 27 s each on 16 vCPUs (AMD EPYC).", "PBEsol relaxation of a film, in VASP, which ended unfinished (9 atoms): 785 s on 16 vCPUs (AMD EPYC).", "r²SCAN relaxation of a molecule, in VASP, 2 runs (2 atoms): 24 to 63 s each on 16 vCPUs (AMD EPYC).", "r²SCAN single point of a molecule, in VASP (2 atoms): 34 s on 16 vCPUs (AMD EPYC).", "PBEsol single point of a film, in VASP (8 atoms): 62 s on 16 vCPUs (AMD EPYC).", "PBEsol relaxation of a molecule, in VASP, 2 runs (2 atoms): 14 to 30 s each on 16 vCPUs (AMD EPYC).", "PBEsol single point of a molecule, in VASP (2 atoms): 14 s on 16 vCPUs (AMD EPYC).", "RPBE single point of a film, in VASP (8 atoms): 43 s on 16 vCPUs (Intel Xeon).", "RPBE relaxation of a molecule, in VASP, 2 runs (2 atoms): 17 to 28 s each on 16 vCPUs (AMD EPYC).", "RPBE single point of a molecule, in VASP (2 atoms): 13 s on 16 vCPUs (AMD EPYC)."]}